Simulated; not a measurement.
{"formula": "CePuH2I4", "space_group": "P-6m2", "property": "effective masses", "method": {"name": "r²SCAN+rVV10 without spin–orbit coupling or phonons, as the bare bands' conductivity masses, averaged over each edge's carriers at 300 K", "program": "The DFT code and BoltzTraP2 26.3.1"}, "notes": ["A carrier's mass is the harmonic mean over directions.", "The distance to the next band is the least at one k-point, among the states within 0.1 eV of the edge.", "The masses are averaged over magnetic domains.", "The moments are held in their order, which a real crystal may have lost at 300 K. Another order, even of nearly the same energy, can halve or double a heavy mass.", "Values are capped at 50 mₑ. A heavier mass is only rough, and the interpolation's noise can make it far too light.", "In reality an actinide's 5f bands are much changed by spin–orbit coupling and by correlation, which are left out, so the figures for any edge that is made of them are only a rough guide.", "The remaining notes are on the crystal's structure and ground state.", "r²SCAN leaves the 4f electron of trivalent Ce at the Fermi level, which can make an insulator a metal. A partly filled 4f shell has several states in r²SCAN, and a calculation can end in one that is up to 0.1 eV per atom above the lowest.", "A partly filled 5f shell has several states in r²SCAN, and a calculation can end in one that is up to 0.1 eV per atom above the lowest, with another gap and another ranking of the magnetic orders.", "r²SCAN puts the filled 5f levels of plutonium too high and the empty ones too low, so the real gap may be much wider than r²SCAN's, as it was by 1.5 to 2 eV in our tests of three dioxides. Spin–orbit coupling, which is left out, splits the 5f bands of plutonium, and may change the band gap markedly.", "r²SCAN+rVV10 can choose the wrong magnetic order, or give one to a crystal that really has none."], "caution": "Some of these results are doubtful; see the notes after them.", "values": {"electron_mass_mₑ": 12, "electron_masses_by_direction_mₑ": {"in the ab plane": 7.7, "along c": "over 50"}, "electron_density_of_states_mass_mₑ": 6.3, "effective_density_of_conduction_states_at_300_K_per_cm3": 3.9e+20, "distance_to_the_next_conduction_band_of_its_spin_eV": 0.11, "hole_mass_mₑ": "over 50", "hole_masses_by_direction_mₑ": {"in the ab plane": 48, "along c": "over 50"}, "hole_density_of_states_mass_mₑ": 14, "effective_density_of_valence_states_at_300_K_per_cm3": 1.3e+21, "distance_to_the_next_valence_band_of_its_spin_eV": 0.39}, "structure": {"cell": {"a": 4.116, "c": 15.482}, "sites": [["Ce", "1a", 0, 0, 0], ["Pu", "1b", 0, 0, 0.5], ["H", "1c", "1/3", "2/3", 0], ["H", "1f", "2/3", "1/3", 0.5], ["I", "2h", "1/3", "2/3", 0.3622], ["I", "2i", "2/3", "1/3", 0.1409]], "relaxed_in": "r²SCAN+rVV10", "starting_structure": "a calculated one from the Open Quantum Materials Database"}, "ground_state": {"method": "r²SCAN+rVV10", "program": "dft", "energy_above_hull_meV_per_atom": 2, "magnetic_order": "antiferromagnetic", "kind_of_order_is_decided_in_this_method": false}, "notes_on_the_results": {"notes": ["Electrons: 7.71 mₑ in the ab plane and over 100000 along c, with a harmonic mean of 11.6. Their density-of-states mass, with all bands and valleys, is 6.28 mₑ. At the edge's own wavevector, the next band of its spin lies 0.19 eV higher. Among the states within 0.1 eV of the edge, that vertical distance falls to about 0.11 eV.", "Holes: 47.6 mₑ in the ab plane and over 100000 along c, with a harmonic mean of 71. Their density-of-states mass, with all bands and valleys, is 13.8 mₑ. At the edge's own wavevector, the next band of its spin lies 0.46 eV lower. Among the states within 0.1 eV of the edge, that vertical distance falls to about 0.39 eV.", "The gap of these bands, 0.27 eV, is well under HSE06's, 2.87, so their edges may be other states than the real ones, or have other shapes.", "The conduction band may be cerium's 4f, which r²SCAN misplaces.", "The magnetic cell is twice as large as the crystal's primitive cell. That folds the bands, so the next band can be the same one, brought from another wavevector.", "The remaining notes are on the crystal's structure and ground state.", "The ground state's moments on plutonium are the spins alone, without the orbital moments that spin–orbit coupling brings. The real moments on plutonium, and their order, may be quite different, or they may vanish.", "The magnetic order is undecided, since the states that were compared may fill their orbitals differently.", "In its magnetic order, a distortion shifts atoms by up to 0.01 Å, which is averaged out in the structure that is given."], "on_the_method": {"known_error": "We have no test on magnets or on bands as narrow as its electrons' and holes', whose masses depend strongly on the functional, and whose real carriers often hop as small polarons."}}, "run_times": {"this_property": ["r²SCAN+rVV10 single point with band energies, 9 runs (16 atoms, 100 k-points, spin-polarised): from 3.8 min (bands at 1 k-point) to 28 min (bands at 40 k-points) on 16 vCPUs, summing to 96 min.", "BoltzTraP2, band interpolation and Boltzmann transport (16 atoms, 8 bands, 78 irreducible k-points): 3 s on 4 vCPUs (AMD EPYC).", "Together these used 26 vCPU-hours."]}}